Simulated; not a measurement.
{"step": "CH3CH(CH3)OH* → CH3CH(CH2)OH* + H*", "covered_by": "I*, 6 in the cell, or 5.3 a nm²", "face": "Mo(110)", "about": "Part of a network of reactions for the thermal atomic layer deposition of Mo on itself. The slab was cut from the crystal at rev-vdW-DF2's lattice (a = 3.149 Å), and is 6.7 Å thick, with its lowest 50% of atoms held. In rev-vdW-DF2's tests of this slab with Cl, CO and an adatom, a finer k-mesh than the energies' moved an energy of adsorption by up to 0.03 eV (1.5%), a wider cell (where the site was the same) by 0.02 eV (0.8%), and more held layers by 0.02 eV (0.9%), where the percentages are of those energies' mean size. ", "method": "Plane-wave PAW DFT in our DFT code. rev-vdW-DF2 made the structures and vibrations, from starts that learned potentials proposed, and r²SCAN+rVV10, optB88-vdW and RPBE are single points on those structures. optB88-vdW is close kin to rev-vdW-DF2, so their agreement shows little. RPBE has no dispersion, so it binds large fragments too weakly, to the slab and to each other. A star marks what is adsorbed. Energies are electronic, with no zero-point energy unless they say so. PET-MAD ran with D3 dispersion. The slab is Mo64, with its lowest 32 atoms held, in a cell of 1.12 nm² by 25 Å, with a dipole correction. Its k-mesh is 2×2 shifted for structures and 3×3 for energies, which are extrapolated from a Gaussian smearing of 0.2 eV. Each energy had a search for lower electronic states. rev-vdW-DF2's also tested for a magnet, and the other methods have spin only where it found one. In a bond or a structure the slab's atoms are marked (s) and the layer's (l), and z is from the slab's highest atom under the layer alone. Atoms count as bonded within 1.22 times the sum of their covalent radii plus 0.1 Å, and hollows of different stacking aren't told apart. Wavenumbers are with the slab held still, so by the reduced mass the stretch of a bond to one of its atoms is too low, by up to about half where that atom is much the lighter. The layer is held still too, so the stretch of a heavy atom's bond to one of its light atoms can be several times too low. The layer's copies are spectators, and whatever the equation names is added to them. Every structure has that same count, which stay whole on the slab but are arranged anew, and its energy is taken against the layer alone, as its own search arranged it, which needn't be the lowest way. What is added can squeeze the spectators into the rest of a small cell, which can cost more than on a wide face at this coverage. Only a metal atom that is added, bare or in a complex, may bond to spectators, and not if one of its ligands is their like. Any other bond to one counts as another species, and so as another step. Whether such a layer would form, or last at a process's temperature, isn't tested here. Each reactant and product is at its lowest found, in a cell of its own with the whole layer.", "the_layer_alone_in_rev-vdW-DF2": {"copies_by_their_bonds": {"I to 3 Mo": 6}}, "search": "The learned potential PET-MAD began 18 scans and 40 guesses with the bonds half made, tried tops in 112 further arrangements of the spectators, and refined the lowest. DFT tried 3 of its lowest paths, and a lower one may exist. Moves between sites, of the spectators too, are taken to be faster than the step.", "known_errors": ["Against 15 barriers of small molecules on Ru, Rh, Ir and NiAl, derived from measurements (three are those of functionals that match molecular beams, one of them RPBE), the mean absolute error was 0.41 eV (46% of the mean size) in rev-vdW-DF2, 0.50 (55%) in r²SCAN+rVV10, 0.35 (39%) in optB88-vdW and 0.16 (18%) in RPBE. On average rev-vdW-DF2 put the 7 from the gas 0.56 eV (77%) too low, the 5 splittings on the surface 0.29 eV (31%) too low and the 3 recombinations 0.28 eV (22%) too high. In rev-vdW-DF2, 29 differences between them of over 0.2 eV (0.87 on average) were 58% off, and 86% had the right sign. So rev-vdW-DF2 missed our pass mark (0.2 eV and 25%, with differences under 50% off and 85% right in sign). RPBE met it. Trends between faces are barely tested. No measured case had a halogen, a precursor or a large ligand, or was on Mo or a silicide.", "That check is of clean faces. Among spectators only two values were checked, water's binding among O on Ru and CO's barrier to burning among O on Rh (with 0.44 of a layer, against the measured 0.5), and the mean absolute error was 0.18 eV (20% of the mean size) in rev-vdW-DF2, 0.33 (37%) in r²SCAN+rVV10, 0.18 (21%) in optB88-vdW and 0.27 (30%) in RPBE. These are too few for a pass.", "A lower arrangement may exist. A fragment that is no step's reactant has seldom had such a start.", "Of 161 random states and tops on covered faces, a search twice as long from another seed found one lower by over 0.1 eV for 29 (18%), by 1.12 eV at most, and only a higher one for 25. It found one for 1 of the 2 that had none.", "In 14 random cases with no spin in the narrower cells, VASP's r²SCAN+rVV10 gave the saddles' heights over their two ends within 0.008 eV of this program's on average (1.0% of their mean size), and 0.04 eV at worst."], "outcome": "The top is a saddle that was converged on DFT's forces, with a negative curvature along its mode. DFT relaxations from its two sides gave the structures before and after it. Those could stop at 0.05 eV/Å, so either may be a shelf and no true minimum.", "top_above_the_reactants_eV": {"covered": {"rev-vdW-DF2": 1.13, "r²SCAN+rVV10": 1.2, "optB88-vdW": 1.24, "RPBE": 1.49, "range": "0.36 eV, 28% of their mean size (0.11 eV without RPBE)"}, "clean": {"rev-vdW-DF2": 0.69, "r²SCAN+rVV10": 0.69, "optB88-vdW": 0.77, "RPBE": 0.97}}, "top_above_the_free_molecule_eV": {"covered": {"rev-vdW-DF2": 0.41, "r²SCAN+rVV10": 0.3, "optB88-vdW": 0.44, "RPBE": 1.92, "range": "1.62 eV, 211% of their mean size (0.14 eV without RPBE)", "signs": "agree"}, "clean": {"rev-vdW-DF2": -0.34, "r²SCAN+rVV10": -0.5, "optB88-vdW": -0.31, "RPBE": 0.84}}, "rise_of_the_top_from_the_clean_face_eV": {"rev-vdW-DF2": 0.75, "r²SCAN+rVV10": 0.8, "optB88-vdW": 0.75, "RPBE": 1.08, "range": "0.33 eV, 39% of their mean size (0.05 eV without RPBE)", "signs": "agree"}, "rates": {"about": "By transition-state theory, at kT/h over the highest in free energy of the top and the two sides, with no tunnelling, diffusion or count of equivalent paths. Where two fragments meet, a constant is per site, and is to be multiplied by both coverages. The adsorbate's atoms vibrate harmonically on a rigid slab, with imaginary modes and those under 50 cm⁻¹ raised to that, which understates the entropy of what is loosely bound. They leave out the layer's own vibrations and the entropy of its arrangements. The products apart have no energy here, so no rise to them is counted.", "°C": [200, 300, 400], "forward": {"rev-vdW-DF2_zero_point_change_to_the_top_eV": -0.17, "rev-vdW-DF2_prefactor_over_the_top_at_300_°C_per_s": "9.1e+11", "log10_rate_constant_per_s": {"rev-vdW-DF2": [1.6, 3.4, 4.7], "r²SCAN+rVV10": [0.9, 2.9, 4.3], "optB88-vdW": [0.4, 2.5, 3.9], "RPBE": [-2.2, 0.3, 2.0], "range": [3.8, 3.1, 2.7], "range_without_RPBE": [1.2, 0.9, 0.8]}}, "from_the_gas": {"about": "Of an ideal gas that is trapped at every collision, and then either leaves or takes this step, on 15 sites a nm². It assumes a free way to where the path begins, which may be a ready hole in the layer, so the real chance may be orders of magnitude lower.", "collisions_per_site_and_s_at_10_Pa": [10000.0, 9500.0, 8700.0], "log10_chance_per_collision_if_the_way_in_is_free": {"rev-vdW-DF2": [-8.5, -7.8, -7.3], "r²SCAN+rVV10": [-7.3, -6.8, -6.5], "optB88-vdW": [-8.7, -8.0, -7.4], "RPBE": [-24.5, -21.0, -18.6], "range": [17.2, 14.2, 12.1], "range_without_RPBE": [1.4, 1.2, 0.9]}}}, "in_rev-vdW-DF2": {"apart": {"CH3CH(CH3)OH*": "O to 1 Mo", "H*": "H to 3 Mo"}, "along_the_path": {"before": {"eV_against_the_top_on_the_structures_mesh": -0.58, "parting_C7–H10_Å": 1.11, "bonded": "O to 1 Mo"}, "top": {"eV_against_the_top_on_the_structures_mesh": 0.0, "parting_C7–H10_Å": 1.53, "bonded": "C to 1 Mo; H to 2 Mo; O to 1 Mo"}, "after": {"eV_against_the_top_on_the_structures_mesh": -0.63, "parting_C7–H10_Å": 2.37, "bonded": "C to 1 Mo; H to 3 Mo; O to 1 Mo"}}, "at_the_top": {"bonds_to_the_slab_Å": {"C7–Mo(s)": [2.39], "H10–Mo(s)": [1.83, 2.08], "O11–Mo(s)": [2.26]}, "own_bonds_Å": {"C1–C5": 1.52, "C5–C7": 1.51, "C5–O11": 1.48}, "bader_charge_e": -0.43, "bader_charges_e": {"C1": 0.02, "C5": 0.42, "C7": -0.24, "O11": -1.08}, "work_function_eV": {"the_layer_alone": 4.17, "with_it": 3.88}, "wavenumbers_cm-1": "976i 76 105 179 186 199 229 256 407 429 468 518 562 696 774 895 933 1034 1046 1103 1153 1235 1295 1342 1352 1377 1434 1436 1636 2916 2931 2961 2976 3005 3016 3389", "to_the_nearest_spectators_Å": ["H12–I(l) 2.49", "H6–I(l) 2.85", "H8–I(l) 2.96"], "structure_Å": "C1 0.00 0.00 4.39; H2 -0.68 0.67 4.94; H3 -0.21 -1.04 4.69; H4 1.03 0.26 4.69; C5 -0.20 0.18 2.90; H6 -1.22 -0.12 2.61; C7 0.04 1.59 2.40; H8 -0.89 2.18 2.45; H9 0.78 2.11 3.03; H10 1.10 1.90 1.34; O11 0.64 -0.82 2.20; H12 1.57 -0.70 2.50; Mo(s) -0.14 1.65 0.02; Mo(s) 2.58 1.64 -0.10; Mo(s) 0.77 -0.98 -0.05; I(l) 3.72 0.54 2.31; I(l) -3.52 -1.77 2.28; I(l) -3.84 2.33 2.30"}}, "notes": ["In RPBE the reactant lies above the free molecule at this structure, so barriers and rates from that state mean little there."], "run_times": ["a search for a fragment's layers with the learned potential PET-MAD (74 atoms): 528 s on 16 vCPUs (AMD EPYC).", "anneals by molecular dynamics, and relaxations with a learned potential, and not DFT (70 atoms): 91 s on one shared H100.", "relaxations with a learned potential, and not DFT (70 atoms): 1 s on one shared H100.", "rev-vdW-DF2 relaxation of a slab in our DFT code, 4 runs (70 atoms): 46 to 75 s each on 16 vCPUs (AMD EPYC).", "rev-vdW-DF2 single point on a slab in our DFT code, with a search for lower electronic states, 4 runs (70 to 82 atoms): 30 to 491 s each on 16 vCPUs (AMD EPYC, Intel Xeon).", "a search for a fragment's poses with the learned potential PET-MAD (76 atoms): 435 s on 16 vCPUs (AMD EPYC).", "a search for a step's saddles with the learned potential PET-MAD, 2 runs (76 to 82 atoms): 461 to 1,223 s each on 16 vCPUs (AMD EPYC, Intel Xeon).", "a search for a fragment's poses among spectators with the learned potential PET-MAD (82 atoms): 242 s on 16 vCPUs (Intel Xeon).", "rev-vdW-DF2 search for a saddle and its ends in our DFT code, with the learned potential PET-MAD choosing the steps (82 atoms): 1,141 s on 16 vCPUs (Intel Xeon).", "r²SCAN+rVV10 single point on a slab in our DFT code, with a search for lower electronic states, 2 runs (70 to 82 atoms): 182 to 316 s each on 16 vCPUs (AMD EPYC).", "optB88-vdW single point on a slab in our DFT code, with a search for lower electronic states, 2 runs (70 to 82 atoms): 58 to 159 s each on 16 vCPUs (AMD EPYC, Intel Xeon).", "RPBE single point on a slab in our DFT code, with a search for lower electronic states, 2 runs (70 to 82 atoms): 58 to 226 s each on 16 vCPUs (AMD EPYC, Intel Xeon).", "rev-vdW-DF2 force constants of an adsorbate by finite differences in our DFT code, 2 runs (82 atoms): 854 to 901 s each on 16 vCPUs (AMD EPYC, Intel Xeon)."]}